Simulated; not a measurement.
{"formula": "YFeRhSi2", "space_group": "I-4m2", "property": "band gap", "method": {"name": "HSE06, without phonons or spin–orbit coupling", "program": "dft", "known_error": "In our tests HSE06 closed several narrow gaps, of up to 0.3 eV, and an optical one of 0.75 eV. A zero can also be false where the real crystal has a lower symmetry."}, "notes": ["The remaining notes are on the crystal's structure and ground state.", "r²SCAN puts the magnetic metals Cr, Fe and Co too low in energy beside many of their compounds, so one that has been made can seem unstable, most of all where that element is among its competing phases.", "r²SCAN can give a metal moments that are too large, or that the real one lacks, and can choose the wrong order."], "caution": "Some of these results are doubtful; see the notes after them.", "structure": {"cell": {"a": 4.016, "c": 9.769}, "sites": [["Y", "2a", 0, 0, 0], ["Fe", "2c", 0, 0.5, 0.25], ["Rh", "2d", 0, 0.5, 0.75], ["Si", "4e", 0, 0, 0.373]], "relaxed_in": "r²SCAN", "starting_structure": "a calculated one, made by putting other elements into a structure from the Materials Project or the Crystallography Open Database and relaxing it with the learned potential PET-OMat"}, "values": {"band_gap_eV": 0.0}, "ground_state": {"method": "r²SCAN", "program": "dft", "energy_above_hull_meV_per_atom": 29, "band_gap_eV": 0.0, "magnetic_order": "antiferromagnetic"}, "notes_on_the_results": {"notes": ["The moments change markedly in HSE06: one on Fe is 2.61 μB, against 1.58 μB in r²SCAN.", "In a metal a hybrid usually overstates the moments of d electrons, so the larger moment needn't be the right one."]}, "run_times": {"this_property": ["HSE06 single point with band energies (10 atoms, 108 k-points, bands at 9 k-points, spin-polarised): 65 s on 16 vCPUs (AMD EPYC).", "HSE06 single point (10 atoms, 108 k-points, spin-polarised): 83 s on 16 vCPUs (Intel Xeon).", "Together these used 39 vCPU-minutes."]}}